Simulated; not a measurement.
{"formula": "BaPtF6", "space_group": "R-3m", "property": "elastic stiffness", "method": {"name": "r²SCAN, from the stresses under strains of about 1% with the atoms relaxed, at 0 K", "program": "dft", "known_error": "In our tests of r²SCAN on semiconductors and insulators without moments, the bulk modulus was typically 6% from the measured one (167 crystals), and the shear modulus 4%, mostly too high (57)."}, "notes": ["The constants are the independent ones, in Voigt's notation, with x along a and y in the plane of a and b.", "The first three moduli are a polycrystal's, as Hill's means of Reuss's and Voigt's bounds, and they give the sound speeds and the Debye temperature. The hydrostatic bulk modulus is a single crystal's, in the limit of zero pressure. The minimum conductivity is Cahill's estimate of what vibrations alone would carry in the same solid fully disordered, at high temperature, and isn't the crystal's.", "An elastically stable crystal can still have unstable vibrations.", "The values leave out spin–orbit coupling.", "The remaining notes are on the crystal's structure and ground state.", "In our tests on compounds of Rh, Ir, Pd, Pt or Au with oxygen or a halogen, the gap in r²SCAN was typically 30 to 50% narrower than HSE06's, which may itself be too wide.", "With spin–orbit coupling a gap in r²SCAN is usually too narrow, so it needn't be nearer the real one than the gap without."], "values": {"bulk_modulus_GPa": 57.4, "shear_modulus_GPa": 24.9, "young_modulus_GPa": 65.2, "poisson_ratio": 0.31, "elastically_stable": true, "elastic_constants_GPa": {"C11": 89.2, "C12": 40.8, "C13": 34.5, "C33": 122, "C44": 20.6, "C14": -2.9}, "density_g_per_cm3": 6.31, "hydrostatic_bulk_modulus_GPa": 57.1, "bulk_modulus_bounds_GPa": [57.1, 57.8], "shear_modulus_bounds_GPa": [24.0, 25.8], "universal_anisotropy_index": 0.39, "bulk_over_shear_modulus": 2.31, "young_moduli_along_x_y_z_GPa": [66.5, 66.5, 104], "linear_compressibilities_along_x_y_z_per_TPa": [6.49, 6.49, 4.53], "longitudinal_sound_speed_km_per_s": 3.79, "transverse_sound_speed_km_per_s": 1.99, "mean_sound_speed_km_per_s": 2.22, "debye_temperature_K": 270, "minimum_lattice_thermal_conductivity_W_per_m_K": 0.72}, "structure": {"cell": {"a": 7.488, "c": 7.263}, "sites": [["Ba", "3a", 0, 0, 0], ["Pt", "3b", 0, 0, 0.5], ["F", "18h", 0.117, 0.883, 0.6671]], "relaxed_in": "r²SCAN", "starting_structure": "a calculated one from the Open Quantum Materials Database"}, "ground_state": {"method": "r²SCAN", "program": "dft", "energy_above_hull_meV_per_atom": 5, "magnetic_order": "none"}, "notes_on_the_results": {"notes": ["The remaining notes are on the crystal's structure and ground state.", "The crystal lies 5 meV per atom above another structure of this formula, one from OQMD in space group R-3."]}, "run_times": {"this_property": ["r²SCAN relaxation in a fixed cell for the elastic constants, 4 runs (8 atoms, 160 k-points, 3 steps): 6 to 8 s each on 16 vCPUs (AMD EPYC), summing to 27 s."]}}